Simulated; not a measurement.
{"formula": "Na2ZnCl2F2", "space_group": "C2/m", "property": "effective masses", "method": {"name": "r²SCAN without spin–orbit coupling or phonons, as the bare bands' conductivity masses, averaged over each edge's carriers at 300 K", "program": "The DFT code and BoltzTraP2 26.3.1", "known_error": "In our tests against HSE06 with spin–orbit coupling, r²SCAN's mean masses were 8% off for the electrons of 12 semiconductors and 13% off for the holes of nine, which were mostly too light."}, "notes": ["A carrier's mass is the harmonic mean over directions.", "The distance to the next band is the least at one k-point, among the states within 0.1 eV of the edge.", "Coordinates of k are in the reciprocal axes of the conventional cell.", "The remaining notes are on the crystal's structure and ground state.", "The gap of a halide in r²SCAN is typically 25 to 35% too narrow, by our tests."], "structure": {"cell": {"a": 11.881, "b": 3.638, "c": 6.473, "beta": 121.23}, "sites": [["Na", "4i", 0.2068, 0, 0.6701], ["Zn", "2a", 0, 0, 0], ["Cl", "4i", 0.4244, 0, 0.1721], ["F", "4i", 0.1716, 0, 0.2926]], "relaxed_in": "r²SCAN", "starting_structure": "a calculated one from the Alexandria database"}, "values": {"electron_mass_mₑ": 0.46, "electron_masses_by_direction_mₑ": {"along b": 0.39, "at 10° from [10−1]": 0.48, "at 27° from [101]": 0.53}, "electron_density_of_states_mass_mₑ": 0.45, "effective_density_of_conduction_states_at_300_K_per_cm3": 7.7e+18, "conduction_bottom_at": "Γ", "distance_to_the_next_conduction_band_eV": 3.16, "hole_mass_mₑ": 1.5, "hole_masses_by_direction_mₑ": {"along b": 0.56, "at 6° from [10−1]": 4.9, "at 26° from the normal to the ab plane": 13}, "hole_density_of_states_mass_mₑ": 2.9, "effective_density_of_valence_states_at_300_K_per_cm3": 1.2e+20, "valence_top_at": "zone-boundary point k = (1, 0, 0)", "distance_to_the_next_valence_band_eV": 0.22}, "ground_state": {"method": "r²SCAN", "program": "dft", "energy_above_hull_meV_per_atom": 25, "magnetic_order": "none"}, "run_times": {"this_property": ["r²SCAN single point with band energies, 2 runs (7 atoms, 80 k-points): 15 s (bands at 258 k-points) and 16 s (bands at 144 k-points) on 4 vCPUs (Intel Xeon).", "r²SCAN single point with band energies, 3 runs (7 atoms, 80 k-points): from 8 s (bands at 287 k-points) to 9 s (bands at 320 k-points) on 16 vCPUs (Intel Xeon), summing to 25 s.", "BoltzTraP2, band interpolation and Boltzmann transport (7 atoms, 4 bands, 649 irreducible k-points): 15 s on 4 vCPUs (AMD EPYC).", "Together these used 9.7 vCPU-minutes."]}}